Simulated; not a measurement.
{"series": "Al(CH3CH(CH2)CH3)3Cl* (CH3CH(CH2)CH3 is isobutyl, C4H9), on the clean faces of conductors", "what_changes": "the face", "about": "These values are gathered from the members' own records, and the series may have further members that aren't given here. A pair of members is compared in the methods that have both. The methods disagree on it if two put it in opposite orders, each by more than any stated margin, and it's otherwise too close to tell if one is within that margin. Signs are counted likewise. A percentage is null where the mean size is within the margin. Agreement between methods doesn't show that they're right.", "quantities": [{"quantity": "the energy of Al(solid) + 12 CH4(g) + HCl(g) → Al(CH3CH(CH2)CH3)3Cl* + 11 H2(g), in eV", "methods_and_checks": ["Plane-wave PAW DFT. rev-vdW-DF2 made the structures and vibrations, from starts that learned potentials proposed, and r²SCAN+rVV10, optB88-vdW and RPBE are single points on those structures. optB88-vdW is close kin to rev-vdW-DF2, so their agreement shows little, and RPBE has no dispersion, so it binds large fragments too weakly. A star marks what is adsorbed. Each fragment is alone in its cell on a clean face, where a film that grows is crowded and rough. Energies are electronic, with no zero-point energy unless they say so. Against 9 binding energies of H, O and small molecules on Ru, Rh and Ir, derived from measurements, the mean absolute error was 0.33 eV (29% of the mean size) in rev-vdW-DF2, 0.49 (43%) in r²SCAN+rVV10, 0.33 (29%) in optB88-vdW and 0.29 (25%) in RPBE. In rev-vdW-DF2, all of them were too strong. RPBE's error is mostly that of NH₃ and two alkanes, which it binds too weakly or not at all. In rev-vdW-DF2, 7 differences between them of over 0.2 eV (0.61 on average) were 25% off, and 100% had the right sign. So rev-vdW-DF2 missed our pass mark (0.2 eV and 25%, with differences under 50% off and 85% right in sign). Trends between faces are barely tested. No measured case had a halogen, a precursor or a large ligand, or was on Mo or a compound. In all 26 whole reactions that were checked against tabulated enthalpies (of metal halides, carbonyls and RuO₄), all four methods put the way from the gaseous precursor to the film too far uphill, by a mean 1.6 to 1.9 eV a molecule (47% to 57% of the mean size). Their spread doesn't show this error, and how it's shared among the steps is unknown."], "members": [{"member": "Al₃Sc(111)", "rev-vdW-DF2": 4.91, "r²SCAN+rVV10": 5.83, "optB88-vdW": 4.38, "RPBE": 8.86}, {"member": "Al₃Ta(110)", "rev-vdW-DF2": 4.83, "r²SCAN+rVV10": 5.72, "optB88-vdW": 4.32, "RPBE": 8.47}, {"member": "Al₃Ti(110)", "rev-vdW-DF2": 5.19, "r²SCAN+rVV10": 6.11, "optB88-vdW": 4.67, "RPBE": 8.8}, {"member": "CoAl(110)", "rev-vdW-DF2": 4.98, "r²SCAN+rVV10": 5.62, "optB88-vdW": 4.52, "RPBE": 9.41}, {"member": "D0₂₃-ZrAl₃(110)", "rev-vdW-DF2": 4.93, "r²SCAN+rVV10": 5.79, "optB88-vdW": 4.42, "RPBE": 8.54}, {"member": "IrAl(110)", "note": "It is 0.13 eV higher in rev-vdW-DF2 in the lowest pose found with no bond past the usual limit.", "rev-vdW-DF2": 5.19, "r²SCAN+rVV10": 5.81, "optB88-vdW": 4.76, "RPBE": 9.44}, {"member": "NiAl(100)", "rev-vdW-DF2": 4.31, "r²SCAN+rVV10": 4.99, "optB88-vdW": 3.81, "RPBE": 8.21}, {"member": "NiAl(110)", "rev-vdW-DF2": 5.57, "r²SCAN+rVV10": 6.41, "optB88-vdW": 5.03, "RPBE": 9.63}, {"member": "Ni₂Al₃(10-11)", "rev-vdW-DF2": 4.44, "r²SCAN+rVV10": 5.22, "optB88-vdW": 3.96, "RPBE": 8.1}, {"member": "RhAl(110)", "rev-vdW-DF2": 5.18, "r²SCAN+rVV10": 5.75, "optB88-vdW": 4.76, "RPBE": 9.39}, {"member": "RuAl(100)", "rev-vdW-DF2": 4.27, "r²SCAN+rVV10": 5.11, "optB88-vdW": 3.76, "RPBE": 7.97}, {"member": "RuAl(110)", "rev-vdW-DF2": 4.63, "r²SCAN+rVV10": 5.25, "optB88-vdW": 4.19, "RPBE": 9.09}, {"member": "γ-TiAl(110)", "rev-vdW-DF2": 5.15, "r²SCAN+rVV10": 6.03, "optB88-vdW": 4.62, "RPBE": 8.79}, {"member": "η₂-CuAl(001)", "rev-vdW-DF2": 4.57, "r²SCAN+rVV10": 5.31, "optB88-vdW": 4.04, "RPBE": 8.39}, {"member": "θ-CuAl₂(001)", "rev-vdW-DF2": 4.78, "r²SCAN+rVV10": 5.68, "optB88-vdW": 4.27, "RPBE": 8.45}, {"member": "θ-CuAl₂(101)", "rev-vdW-DF2": 5.34, "r²SCAN+rVV10": 6.13, "optB88-vdW": 4.81, "RPBE": 8.89}], "agreement": {"margin": 0.05, "all methods but RPBE": {"on_each_member's_sign": {"agree": 16, "disagree": 0}, "on_each_pair's_order": {"agree": 97, "disagree": 10, "too_close_to_tell": 13}}, "all methods": {"on_each_member's_sign": {"agree": 16, "disagree": 0}, "on_each_pair's_order": {"agree": 81, "disagree": 26, "too_close_to_tell": 13}}, "r²SCAN+rVV10 against rev-vdW-DF2": {"on_each_member's_sign": {"agree": 16, "disagree": 0}, "on_each_pair's_order": {"agree": 99, "disagree": 5, "too_close_to_tell": 16}, "mean_difference": 0.781, "mean_absolute_difference_as_percent_of_the_mean_size": 16.0, "mean_absolute_difference_in_changes_between_members_as_percent_of_their_mean_size": 31.6}, "optB88-vdW against rev-vdW-DF2": {"on_each_member's_sign": {"agree": 16, "disagree": 0}, "on_each_pair's_order": {"agree": 108, "disagree": 0, "too_close_to_tell": 12}, "mean_difference": -0.497, "mean_absolute_difference_as_percent_of_the_mean_size": 10.2, "mean_absolute_difference_in_changes_between_members_as_percent_of_their_mean_size": 9.8}, "RPBE against rev-vdW-DF2": {"on_each_member's_sign": {"agree": 16, "disagree": 0}, "on_each_pair's_order": {"agree": 92, "disagree": 15, "too_close_to_tell": 13}, "mean_difference": 3.88, "mean_absolute_difference_as_percent_of_the_mean_size": 79.4, "mean_absolute_difference_in_changes_between_members_as_percent_of_their_mean_size": 78.8}}}]}